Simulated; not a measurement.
{"formula": "Ba2GeTe2S2", "space_group": "P2_1/m", "property": "band gap under pressure", "method": {"name": "r²SCAN+rVV10, from cells of slightly less and more volume with the shape and atoms relaxed, at 0 K", "program": "dft", "known_error": "In our tests of r²SCAN on nine mostly stiff crystals without moments, the gap's dE/d ln V was on average 1.0 eV from the measured one and its dE/dP 7 meV per GPa, though a soft crystal's error per GPa can be many times that."}, "notes": ["The slopes leave out spin–orbit coupling, which can change them.", "The remaining notes are on the crystal's structure and ground state.", "Without spin–orbit coupling, a narrow gap in r²SCAN+rVV10 of a compound of Sb, Te, Hg or Tl can be too wide as well as too narrow.", "With spin–orbit coupling a gap in r²SCAN+rVV10 is usually too narrow, so it needn't be nearer the real one than the gap without."], "structure": {"cell": {"a": 7.319, "b": 7.034, "c": 9.111, "beta": 108.2}, "sites": [["Ba", "2e", 0.2117, 0.25, 0.0529], ["Ba", "2e", 0.2097, 0.25, 0.5521], ["Ge", "2e", 0.7841, 0.25, 0.1963], ["Te", "2e", 0.6121, 0.25, 0.4032], ["Te", "2e", 0.6139, 0.25, 0.9036], ["S", "4f", 0.0144, 0.504, 0.7519]], "relaxed_in": "r²SCAN+rVV10", "starting_structure": "a calculated one from the Open Quantum Materials Database"}, "values": {"gap_slope_with_pressure_meV_per_GPa": -108, "gap_slope_with_log_volume_eV": 3.43, "least_direct_gap_slope_with_log_volume_eV": 1.47, "hydrostatic_bulk_modulus_GPa": 31.7}, "ground_state": {"method": "r²SCAN+rVV10", "program": "dft", "energy_above_hull_meV_per_atom": 0, "band_gap_eV": 1.15, "band_gap_with_spin_orbit_eV": 1.05, "magnetic_order": "none"}, "notes_on_the_results": {"notes": ["With 2% less and more volume (steps of 0.02 in ln V), and the shape and atoms relaxed, the pressure changes by +0.66 and −0.60 GPa, which is a bulk modulus of 31.7 GPa. Each 1% of volume changes a by 0.40%, b by 0.30% and c by 0.29%, and the angles too.", "The r²SCAN+rVV10 gap changes by −71 meV when squeezed and by +66 meV when stretched, so dE/d ln V is 3.43 eV and dE/dP is −108.2 meV per GPa.", "The least direct gap changes by −31 meV when squeezed and by +28 meV when stretched, so its dE/d ln V is 1.47 eV and its dE/dP is −46.3 meV per GPa."]}, "run_times": {"this_property": ["r²SCAN+rVV10 relaxation in a fixed cell, 7 runs (14 atoms, 90 k-points): from 11 s (1 step) to 40 s (4 steps) on 16 vCPUs (AMD EPYC), summing to 3.2 min.", "r²SCAN+rVV10 single point with band energies, 3 runs (14 atoms, 24 k-points): from 11 s (bands at 33 k-points) to 14 s (bands at 37 k-points) on 16 vCPUs (AMD EPYC), summing to 39 s.", "Together these used 61 vCPU-minutes."]}}